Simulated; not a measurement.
{"formula": "Sc7C5", "space_group": "C2/m", "property": "relaxed structure and formation energy", "method": {"name": "r²SCAN", "program": "dft", "known_error": "On alloys and other crystals with few anions or none in our tests, it missed measured formation enthalpies by 0.05 eV per atom and volumes by 1.5% on average. Its competing phases and elements may have used any of our builds. Put on one zero, their energies agreed within 0.13 meV per atom in nine of ten, but about one magnetic run in fifty ended in another state."}, "notes": ["A learned potential took the relaxation's first steps, and DFT finished it. No distortion of lower symmetry was looked for, except any that an order of spins or orbitals brings, so the crystal may be unstable against one.", "The hull is built from a list of measured and predicted phases of these elements, in the same method. Most of those were relaxed by a learned potential and then loosely by DFT, which in a few left the potential's cell as it was.", "In our tests the cohesive energies of 22 transition metals missed by 0.4 eV per atom on average, and a compound carries its elements' errors in proportion.", "The states at the Fermi level are averaged over about 0.1 eV.", "A label such as Sc1 counts that element's sites, in the structure's order.", "The formation energy is relative to hcp Sc (ferromagnetic in r²SCAN, unlike the real metal; the moments lower that metal by about 40 meV per Sc atom) and graphite.", "Our list of phases has no other structure of this formula, so none was compared."], "structure": {"cell": {"a": 10.917, "b": 3.316, "c": 9.795, "beta": 106.17}, "sites": [["Sc", "2a", 0, 0, 0], ["Sc", "4i", 0.1511, 0, 0.5542], ["Sc", "4i", 0.2347, 0, 0.8642], ["Sc", "4i", 0.4541, 0, 0.714], ["C", "2d", 0, 0.5, 0.5], ["C", "4i", 0.1913, 0, 0.309], ["C", "4i", 0.3849, 0, 0.0746]], "relaxed_in": "r²SCAN", "before_relaxation": {"source": "a calculated one from the Alexandria database", "space_group": "C2/m", "cell": {"a": 10.929, "b": 3.323, "c": 9.834, "beta": 106.06}, "sites": [["Sc", "2a", 0, 0, 0], ["Sc", "4i", 0.1517, 0, 0.5542], ["Sc", "4i", 0.2353, 0, 0.8646], ["Sc", "4i", 0.4544, 0, 0.7139], ["C", "2d", 0, 0.5, 0.5], ["C", "4i", 0.1913, 0, 0.3095], ["C", "4i", 0.3849, 0, 0.075]]}}, "values": {"formation_energy_eV_per_atom": -0.55, "energy_above_hull_meV_per_atom": 83, "cohesive_energy_eV_per_atom": 6.07, "band_gap_eV": 0.0, "states_at_fermi_level_per_eV_per_atom": 0.4, "unenhanced_sommerfeld_coefficient_mJ_per_K2_per_mol_of_atoms": 0.94, "density_g_per_cm3": 3.65, "volume_Å3_per_atom": 14.19, "magnetic_order": "none", "dimensions_of_bonding": 3, "is_polar": false, "nearest_neighbours_Å": {"Sc–C": 2.25}, "neighbours": {"Sc1": "6 C (4 at 2.32 and 2 at 3.16 Å) and 12 Sc at 3.17 to 3.32 Å", "Sc2": "5 C (2 at 2.29, 2 at 2.49 and 1 at 2.56 Å) and 11 Sc at 2.92 to 3.42 Å", "Sc3": "5 C (1 at 2.25, 2 at 2.29 and 2 at 2.65 Å) and 11 Sc at 2.92 to 3.43 Å", "Sc4": "4 C (2 at 2.26, 1 at 2.29 and 1 at 2.31 Å) and 12 Sc at 3.05 to 3.43 Å [ScC₄ tetrahedron, angles 94 to 121°]", "C1 and C3": "6 Sc at 2.25 to 2.32 Å", "C2": "8 Sc (7 at 2.26 to 2.65 and 1 at 3.16 Å)"}, "lowest_mixture_of_other_formulas": [{"formula": "Sc4C3", "space_group": "I-43d", "share_of_atoms": 0.875, "formation_energy_eV_per_atom": -0.641, "structure_is_from": "the Materials Project"}, {"formula": "Sc2C", "space_group": "R-3m", "share_of_atoms": 0.125, "formation_energy_eV_per_atom": -0.579, "structure_is_by_analogy": true}], "energy_above_that_mixture_meV_per_atom": 83}, "notes_on_the_results": {"notes": ["Through its 4 to 6 C, each Sc shares edges with 6 to 12 Sc, and corners with 10 to 13 Sc (Sc–C–Sc 94 to 180°).", "No lower state came from starting with parallel spins. The relaxation ended with a net 0.31 μB in its cell of 12 atoms, which counts as only a trace, so the final run had no spin."]}, "run_times": {"relaxation_and_ground_state": ["The learned potential PET-MAD, first guess at the structure, which DFT may not use (12 atoms): 12 s on 4 vCPUs (AMD EPYC).", "r²SCAN single point, 2 runs (12 atoms): 15 s (81 k-points, spin-polarised) and 15 s (225 k-points, light settings) on 4 vCPUs (AMD EPYC).", "r²SCAN single point, 3 runs (12 atoms): from 9 s (225 k-points, spin-polarised, light settings) to 19 s (576 k-points) on 16 vCPUs (AMD EPYC), summing to 41 s.", "r²SCAN relaxation, 2 runs (12 atoms, 225 k-points, spin-polarised, 5 steps): 20 to 23 s each on 16 vCPUs (AMD EPYC).", "r²SCAN single point with band energies (12 atoms, 288 k-points, bands at 348 k-points): 20 s on 16 vCPUs (AMD EPYC).", "Together these used 31 vCPU-minutes."]}}